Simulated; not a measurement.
{"formula": "HgZnS2", "space_group": "R3m", "property": "spin–orbit splittings at the band edges", "method": {"name": "r²SCAN with spin–orbit coupling", "program": "dft", "known_error": "In our tests on 11 semiconductors with no atom heavier than tellurium, r²SCAN's split-off energies were typically 5% under the measured ones (in Carrier and Wei, arXiv:cond-mat/0403409), while its gaps are usually too narrow, and its spin splittings have had only one test against measurement (Sakano et al., arXiv:1205.3005)."}, "notes": ["The bands, and so the gap, were made self-consistent with spin–orbit coupling, with no atom moved."], "caution": "Some of these results are doubtful; see the notes after them.", "values": {"r²SCAN_gap_without_the_coupling_eV": 0.79, "r²SCAN_gap_with_the_coupling_eV": 0.77, "valence_top_at": "Γ", "conduction_bottom_at": "Γ", "valence_spin_splitting_meV": 0, "valence_spin_splitting_coefficient_α_eV_Å": 0.08, "conduction_spin_splitting_meV": 0, "conduction_spin_splitting_coefficient_α_eV_Å": 0.09}, "structure": {"cell": {"a": 3.974, "c": 19.831}, "sites": [["Hg", "3a", 0, 0, 0], ["Zn", "3a", 0, 0, 0.4956], ["S", "3a", 0, 0, 0.1272], ["S", "3a", 0, 0, 0.6123]], "relaxed_in": "r²SCAN", "starting_structure": "a calculated one from the Materials Project"}, "ground_state": {"method": "r²SCAN", "program": "dft", "energy_above_hull_meV_per_atom": 53, "magnetic_order": "none"}, "notes_on_the_results": {"notes": ["r²SCAN's gap with the coupling, 0.77 eV, is well under HSE06's with spin–orbit coupling, 1.38, which can make the spin splittings many times too large.", "Without the coupling, neither edge is a threefold level that lies clear of the other bands, so no split-off energy is given.", "Spins at the valence edge: the band's two branches lie within 1 meV of each other. Near Γ they part by 2αk, with a linear coefficient α of 0.08 eV Å across [0 0 1] and next to nothing along it. The two branches carry next to no spin. What they have is about 4% of a full spin, and its share on one axis, 57%, doesn't count.", "Spins at the conduction edge: the band's two branches lie within 1 meV of each other. Near Γ they part by 2αk, with a linear coefficient α of 0.09 eV Å across [0 0 1] and next to nothing along it. The spins circle round the point at right angles to k, in Rashba's pattern. Their component along any one axis makes up at most 50% of their squared length, with each direction of k weighted by its splitting squared. Rashba's pattern makes up 100% of the spins' squared length, with the same weights.", "The remaining notes are on the crystal's structure and ground state.", "Another structure of this formula, one built by analogy in space group P-4m2, lies 20 meV per atom below the crystal.", "Without spin–orbit coupling, a narrow gap in r²SCAN of a compound of Sb, Te, Hg or Tl can be too wide as well as too narrow."]}, "run_times": {"this_property": ["r²SCAN+SOC single point with band energies (4 atoms, 196 k-points, with a search for the band edges over many further k-points): 7 s on 16 vCPUs (AMD EPYC)."]}}